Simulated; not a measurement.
{"subject": "Segregation of N as an interstitial to the Σ11 (113)[1-10] symmetric tilt boundary of Al3Sc (L12)", "series": ["Guests as interstitials at the Σ11 (113)[1-10] symmetric tilt boundary of Al3Sc (L12), in which the guest changes", "N as an interstitial at the grain boundaries of Al3Sc (L12), in which the boundary changes"], "method": "Plane-wave PAW r²SCAN, at a cutoff of 510 eV, with no spin–orbit coupling, zero-point energy or entropy. The periodic cell has 176 sites and one guest for every 1.11 nm² of the boundary, 10.0 Å from its images. Its size is fixed, and its second boundary, whose atoms are held, is 13.8 Å away. The learned potential PET-MAD proposed forms at the boundary from 66 starts. r²SCAN relaxed 6 of those forms, mostly the likeliest to be lowest. The perfect crystal, in a cell of 108 sites, was searched likewise. Throughout, the perfect crystal included, the guest is an added atom. It may prefer another sort of site, which isn't compared here. A guest beside a vacancy wasn't tried, and a large one may lie lower there. Relaxations ran to 0.015 eV/Å, looser than the program's default, on 4 k-points with a Gaussian smearing of 0.25 eV. Each energy is a single point on 18 k-points, at a smearing of 0.15 eV, with a search for lower electronic states, extrapolated to no smearing. In those the program solves a few k-points and interpolates to the rest, which isn't its default, and the search's trials take a coarser mesh. The other cells' meshes are about as dense. The other methods are such single points on r²SCAN's lowest structures, scaled to their own volume of Al3Sc: PBEsol (480 eV, lengths × 0.9961) and RPBE (480 eV, lengths × 1.0128). Neighbours are an element's atoms up to 1.25 times as far as its nearest. A Bader charge is left out where the program warned that the basins are ill-defined. A segregation energy is a form's energy less that of the guest's lowest form in the perfect crystal, so a negative one means that the boundary binds it. Whether the guest would dissolve or precipitate isn't tested.", "known_errors": "In our tests on 6 cases in conducting compounds, twice the area moved the lowest segregation energy by 0.03 eV on average (3% of the mean size, and at most 0.05 eV), and the change in the work of separation by 0.02 eV on average (2% of the mean size, and at most 0.03 eV). Harder searches on other potentials found a form over 0.05 eV lower, in the bulk or at the boundary, in 1 of 20 random cases, and on the faces in 1 of 20. The wider cells were of NiAl, RuAl and TiN, the searches were in those, ZrN and TaN, and neither had a silicide or an antisite. An added guest in a conducting compound has many forms. ", "lab_check": "Too few measurements could be compared to pass or fail our segregation energies in conducting compounds. Against the only one, a loosely measured free energy in NiAl, r²SCAN bound the guest too strongly, by 438% of the measured size.", "clean_boundary": {"method": "r²SCAN", "crystal": "L12", "sigma": 11, "disorientation_deg": 50.48, "energy_J_m2": 0.538, "excess_volume_A": 0.29, "work_of_separation_J_m2": 2.57, "roomiest_hole_radius_A": 2.23, "roomiest_hole_radius_in_the_bulk_A": 2.04, "repeat_in_coincidence_cells": 1, "found_by": "A search of 1,468 trials on interatomic potentials, ranked by the learned PET-MAD, varied the grains' slide, the boundary's number of atoms and its repeat, at the crystal's composition. r²SCAN relaxed the lowest candidates, and this is the lowest of those that ended soundly, or the simplest that ties with it."}, "in_the_perfect_crystal": [{"form": "interstitial", "r²SCAN": {"nearest_site_of_the_clean_cell_A": 2.04, "guest_to_neighbours_A": {"Al": [2.02, 2.02, 2.02, 2.02], "Sc": [2.16, 2.16]}, "guest_Voronoi_volume_A3": 8.8, "largest_move_of_the_host_A": 0.12, "guest_Bader_charge_e": -2.69}}, {"form": "interstitial", "r²SCAN": {"nearest_site_of_the_clean_cell_A": 1.68, "guest_to_neighbours_A": {"Al": [1.83, 1.83, 1.84], "Sc": [2.06]}, "guest_Voronoi_volume_A3": 10.4, "largest_move_of_the_host_A": 0.15, "guest_Bader_charge_e": -2.44, "above_the_lowest_eV": 0.7}}], "at_the_boundary": [{"form": "interstitial, on the plane", "such_places_per_nm2": 3.61, "r²SCAN": {"nearest_site_of_the_clean_cell_A": 1.87, "guest_to_neighbours_A": {"Al": [1.92, 1.92, 2.03], "Sc": [2.17, 2.17]}, "guest_Voronoi_volume_A3": 10.2, "largest_move_of_the_host_A": 0.11, "guest_Bader_charge_e": -2.48, "segregation_energy_eV": -0.69}}, {"form": "interstitial, 0.4 Å from the plane", "such_places_per_nm2": 3.61, "r²SCAN": {"nearest_site_of_the_clean_cell_A": 1.63, "guest_to_neighbours_A": {"Al": [1.87, 1.87, 2.06], "Sc": [2.08, 2.37]}, "guest_Voronoi_volume_A3": 10.6, "largest_move_of_the_host_A": 0.29, "guest_Bader_charge_e": -2.43, "segregation_energy_eV": -0.66}}, {"form": "interstitial, on the plane", "such_places_per_nm2": 1.81, "r²SCAN": {"nearest_site_of_the_clean_cell_A": 1.64, "guest_to_neighbours_A": {"Al": [1.85, 1.85], "Sc": [2.07, 2.07]}, "guest_Voronoi_volume_A3": 10.9, "largest_move_of_the_host_A": 0.21, "guest_Bader_charge_e": -2.25, "segregation_energy_eV": -0.56}}, {"form": "interstitial, 0.8 Å from the plane", "such_places_per_nm2": 7.22, "r²SCAN": {"nearest_site_of_the_clean_cell_A": 1.94, "guest_to_neighbours_A": {"Al": [1.96, 1.97, 2.01], "Sc": [2.13, 2.23]}, "guest_Voronoi_volume_A3": 10.1, "largest_move_of_the_host_A": 0.3, "guest_Bader_charge_e": -2.48, "segregation_energy_eV": -0.39}}, {"form": "interstitial, on the plane", "such_places_per_nm2": 3.61, "r²SCAN": {"nearest_site_of_the_clean_cell_A": 1.65, "guest_to_neighbours_A": {"Al": [1.83, 1.83, 1.84], "Sc": [2.11]}, "guest_Voronoi_volume_A3": 10.4, "largest_move_of_the_host_A": 0.2, "guest_Bader_charge_e": -2.48, "segregation_energy_eV": -0.35}}, {"form": "interstitial, on the plane", "such_places_per_nm2": 1.81, "r²SCAN": {"nearest_site_of_the_clean_cell_A": 1.99, "guest_to_neighbours_A": {"Al": [1.96, 1.96, 1.96, 1.96], "Sc": [2.2]}, "guest_Voronoi_volume_A3": 10.0, "largest_move_of_the_host_A": 0.09, "guest_Bader_charge_e": -2.67, "segregation_energy_eV": -0.22}}], "lowest_form": {"segregation_energy_eV": {"r²SCAN": -0.69, "PBEsol": -0.56, "RPBE": -0.57}, "agreement": "The methods agree on the sign. In r²SCAN, PBEsol and RPBE the boundary binds the guest. They span 0.13 eV, or 19% of the largest."}, "cohesion": {"method": "The cell is parted at the weakest cut that was found for the clean boundary (others may be as weak) by 13 Å of vacuum, with a dipole correction, and relaxed. The change in the work of separation is the guest's energy on the faces less that in its lowest form at the boundary (Rice and Wang's measure), so a positive one strengthens it and a negative one embrittles it. This is ideal brittle parting, with no plasticity, and it matters only as far as the guest gathers there. r²SCAN relaxed 7 of the potential's forms on the faces.", "lab_check": "Too few measurements could be compared to pass or fail our changes to cohesion in conducting compounds. r²SCAN had the right sign for 0 of 2 guests that mechanical tests find to strengthen NiAl's boundaries, or for 2 of 2 with the guest left where the cut finds it. No other compound was checked.", "with_the_guest_in_its_lowest_form_on_or_just_under_either_face": {"form": "added, 0.6 Å beneath the outermost plane of a face that ends in Al and Sc, though open to the vacuum", "r²SCAN": {"guest_to_neighbours_A": {"Al": [1.98, 2.0, 2.08], "Sc": [2.06, 2.15]}, "largest_move_of_the_host_A": 0.22, "guest_Bader_charge_e": -2.43, "change_in_work_function_eV": -0.03, "segregation_energy_eV": -0.97}, "change_in_work_of_separation_eV_per_guest": {"r²SCAN": -0.28, "PBEsol": -0.34, "RPBE": -0.33}, "at_this_coverage": {"r²SCAN": {"J_m2": -0.04, "percent_of_the_clean_work": -1.6}}, "agreement": "The methods agree on the sign. In r²SCAN, PBEsol and RPBE it lowers the work of separation of the boundary. They span 0.06 eV, or 18% of the largest."}, "with_the_guest_left_where_that_cut_finds_it": {"form": "added, in the outermost plane of a face that ends in Al and Sc", "r²SCAN": {"guest_to_neighbours_A": {"Al": [1.9, 1.93], "Sc": [2.08, 2.14]}, "largest_move_of_the_host_A": 0.66, "change_in_work_function_eV": -0.02, "segregation_energy_eV": -0.68}, "change_in_work_of_separation_eV_per_guest": {"r²SCAN": 0.01, "PBEsol": 0.01, "RPBE": -0.1}, "at_this_coverage": {"r²SCAN": {"J_m2": 0.0, "percent_of_the_clean_work": 0.1}}, "agreement": "In RPBE it lowers the work of this parting, which isn't the easiest. In r²SCAN and PBEsol the value is within 0.05 eV of zero. They span 0.11 eV, or 110% of the largest."}}, "structure": {"about": "The lowest form at the boundary, relaxed in r²SCAN, in Å, from the guest outwards. The boundary is normal to z.", "cell": [[11.559, 0.0, 0.0], [-2.89, 9.584, 0.0], [0.0, 0.0, 27.679]], "atoms": "N 0.00 0.00 0.00; Al -1.26 0.11 -1.44; Al -1.27 0.11 1.44; Al 0.11 -2.02 0.00; Sc 1.60 0.19 1.46; Sc 1.60 0.19 -1.45; Sc -1.21 2.71 0.00; Al 1.67 2.93 0.00; Al -2.69 -2.06 0.00; Al 0.18 2.38 -2.58; Al 0.18 2.38 2.58; Al 3.13 -2.03 0.00; Sc -1.27 -2.50 -2.64; Sc -1.28 -2.50 2.64; Al 0.18 -0.31 -3.85; Al 0.18 -0.31 3.85; Al 1.61 -2.49 2.52; Al 1.62 -2.49 -2.52; Al -2.67 2.34 2.54; Al -2.67 2.34 -2.54; Sc -4.14 0.13 -1.48; Sc -4.14 0.13 1.47; Al 3.10 2.36 2.56; Al 3.10 2.36 -2.56; Al 4.52 0.14 1.39; Al 4.52 0.14 -1.39; Al -2.72 -0.33 3.88; Al -2.72 -0.33 -3.88; Al 0.17 -4.65 1.36; Al 0.17 -4.65 -1.36; Al 3.07 -0.31 3.85; Al 3.08 -0.31 -3.85; Al -4.13 2.81 0.00; Sc 4.53 2.70 0.00; Al -4.15 -2.52 -2.57; Al -4.15 -2.52 2.57; Al -2.69 -4.64 1.35; Al -2.69 -4.64 -1.35; Al -1.25 1.87 5.05; Al -1.25 1.87 -5.05; Sc 1.64 1.88 5.05; Sc 1.64 1.88 -5.05; Al 3.09 -4.60 -1.36; Al 3.09 -4.60 1.36; Sc 4.52 -2.45 2.63; Sc 4.52 -2.45 -2.63; Al 0.19 -2.92 -5.07; Al 0.19 -2.92 5.07; Sc -1.26 4.51 3.84; Sc -1.26 4.51 -3.84; Al 1.63 4.50 3.81; Al 1.64 4.50 -3.81; Al 5.93 -2.03 0.00; Al -2.70 -2.93 -5.08; Al -2.70 -2.93 5.09; Sc -1.25 -0.75 -6.31; Sc -1.25 -0.74 6.31; Al 1.63 -0.74 -6.32; Al 1.63 -0.74 6.32; Al -5.59 2.34 -2.55; Al -5.59 2.34 2.55; Al 3.08 -2.92 5.07; Al 3.08 -2.91 -5.07; Sc -4.14 1.87 -5.04; Sc -4.14 1.87 5.04; Al -5.60 -0.30 -3.85; Al -5.60 -0.30 3.85; Al 4.53 1.87 5.05; Al 4.53 1.87 -5.05; Al -4.15 4.48 -3.82; Al -4.15 4.48 3.82; Al 0.19 4.05 6.31; Al 0.19 4.05 -6.31; Al -4.15 -0.74 -6.32; Al -4.15 -0.74 6.32; Al 5.97 -4.61 1.36; Al 5.97 -4.61 -1.36; Al 0.19 1.44 -7.54; Al 0.19 1.44 7.54; Sc 4.52 -0.74 6.31; Sc 4.52 -0.74 -6.31; Al -2.70 4.04 -6.31; Al -2.70 4.04 6.31; Al 3.08 4.05 -6.31; Al 3.08 4.05 6.31; Al -2.70 1.44 -7.54; Al -2.70 1.44 7.54; Al 3.08 1.44 -7.54; Al 3.08 1.44 7.54; Al -1.25 -3.36 -7.53; Al -1.26 -3.36 7.53; Al 5.97 -2.92 5.07; Al 5.98 -2.92 -5.07; Sc 1.63 -3.35 -7.53; Sc 1.63 -3.35 7.53; Al 0.19 -1.18 -8.77; Al 0.19 -1.18 8.78; Sc -7.03 4.49 -3.84; Sc -7.03 4.49 3.84; Sc -4.14 -3.36 -7.54; Sc -4.15 -3.36 7.54; Al -2.70 -1.18 -8.77; Al -2.70 -1.18 8.77; Al -5.59 4.04 -6.31; Al -5.59 4.04 6.31; Al 3.08 -1.18 -8.77; Al 3.08 -1.18 8.77; Al 4.52 -3.36 -7.53; Al 4.52 -3.36 7.53; Al -5.58 1.44 -7.54; Al -5.58 1.44 7.54; Al -1.25 3.61 -8.79; Al -1.25 3.61 8.79; Sc 1.64 3.61 -8.80; Sc 1.64 3.61 8.80; Sc -1.25 0.99 -10.00; Sc -1.25 1.00 10.01; Al 1.64 1.00 -10.03; Al 1.64 0.99 10.03; Sc -4.14 3.61 -8.80; Sc -4.14 3.61 8.80; Al 4.53 3.61 -8.79; Al 4.53 3.61 8.79; Al 5.96 -1.18 -8.77; Al 5.96 -1.18 8.78; Al 0.19 -3.79 -9.99; Al 0.19 -3.79 9.99; Al -4.14 1.00 -10.03; Al -4.14 1.00 10.03; Al -2.70 -3.79 -9.99; Al -2.70 -3.79 9.99; Sc 4.53 0.99 -10.00; Sc 4.52 0.99 10.01; Al 3.08 -3.79 -9.99; Al 3.08 -3.79 9.99; Al -1.25 -1.59 -11.28; Sc 1.64 -1.64 -11.23; Sc 1.64 -1.64 11.23; Al -1.25 -1.59 11.29; Al 0.18 3.14 -11.29; Al 0.18 3.14 11.29; Al -2.69 3.14 -11.29; Al -2.69 3.14 11.29; Sc -4.14 -1.64 -11.22; Sc -4.14 -1.64 11.23; Al 3.09 3.14 -11.29; Al 3.09 3.14 11.29; Al 5.97 -3.79 9.99; Al 5.97 -3.79 -9.99; Al 4.53 -1.59 -11.28; Al 4.53 -1.59 11.29; Al 0.20 0.52 -12.48; Al 0.20 0.52 12.49; Al -2.71 0.52 -12.48; Al -2.71 0.52 12.49; Al 3.07 0.52 -12.48; Al 3.07 0.52 12.49; Al -5.60 3.14 -11.29; Al -5.60 3.14 11.29; Sc -1.25 -4.24 -12.37; Sc -1.25 -4.24 12.37; Al 1.64 -4.23 -12.45; Al 1.64 -4.23 12.45; Al -5.58 0.52 -12.48; Al -5.58 0.52 12.49; Al -4.14 -4.23 -12.45; Al -4.14 -4.23 12.45; Sc 4.53 -4.24 -12.37; Sc 4.53 -4.24 12.37; Al 0.22 -2.07 -13.84; Sc -1.25 2.78 -13.84; Al 1.64 2.65 -13.84; Al -2.73 -2.07 -13.84; Al 3.05 -2.07 -13.84; Al -4.14 2.65 -13.84; Sc 4.53 2.78 -13.84; Al 6.00 -2.07 -13.84"}, "run_times": ["relaxations with the learned potential PET-MAD, which propose the guest's sites, 4 runs (108 to 176 atoms): 170 to 321 s each on 16 vCPUs (AMD EPYC, Intel Xeon).", "r²SCAN relaxation, 22 runs (108 to 177 atoms): 79 to 1,312 s each on 8 vCPUs (AMD EPYC, Intel Xeon).", "r²SCAN single point, with a search for lower electronic states, in the DFT code, 3 runs (108 to 109 atoms): 355 to 442 s each on 8 vCPUs (AMD EPYC).", "PBEsol stresses of the perfect crystal, for its lattice, in the DFT code (4 atoms): 5 s on 16 vCPUs (AMD EPYC).", "PBEsol single point, with a search for lower electronic states, in the DFT code, 2 runs (108 to 109 atoms): 115 to 137 s each on 8 vCPUs (AMD EPYC).", "RPBE stresses of the perfect crystal, for its lattice, in the DFT code (4 atoms): 5 s on 16 vCPUs (AMD EPYC).", "RPBE single point, with a search for lower electronic states, in the DFT code, 2 runs (108 to 109 atoms): 137 to 166 s each on 8 vCPUs (AMD EPYC).", "r²SCAN single point, with a search for lower electronic states, in the DFT code, 7 runs (176 to 177 atoms): 1,069 to 1,797 s each on 16 vCPUs (AMD EPYC, Intel Xeon).", "PBEsol single point, with a search for lower electronic states, in the DFT code, 4 runs (176 to 177 atoms): 22 to 35 s each on one H200.", "RPBE single point, with a search for lower electronic states, in the DFT code, 3 runs (176 to 177 atoms): 25 to 33 s each on one H200.", "RPBE single point, with a search for lower electronic states, in the DFT code (176 atoms): 616 s on 16 vCPUs (AMD EPYC).", "r²SCAN single point, with a search for lower electronic states, in the DFT code, 2 runs (176 to 177 atoms): 60 to 69 s each on one H200.", "r²SCAN single point, with a search for lower electronic states, in the DFT code (177 atoms): 86 s on one H100.", "PBEsol single point, with a search for lower electronic states, in the DFT code, in which at least one calculation stopped for want of memory: 83 s on 16 vCPUs (Intel Xeon).", "PBEsol single point, with a search for lower electronic states, in the DFT code (177 atoms): 34 s on one H100.", "RPBE single point, with a search for lower electronic states, in the DFT code, in which at least one calculation stopped for want of memory: 198 s on 16 vCPUs (Intel Xeon).", "RPBE single point, with a search for lower electronic states, in the DFT code (177 atoms): 34 s on one H100."]}